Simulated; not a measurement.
{"formula": "LiAl(NH2)4", "space_group": "P2_1/c", "property": "band gap", "method": {"name": "HSE06, without phonons or spin–orbit coupling, but for the values that name the coupling", "program": "dft", "known_error": "In our tests on crystals other than halides to which it gave 4 to 6 eV, HSE06 missed 14 measured band gaps by 0.4 eV on average, nearly always too narrow, and 28 edges of absorption by as much, either way."}, "caution": "The crystal's structure or ground state is in some doubt; see the notes after the results.", "values": {"band_gap_eV": 5.01, "gap_type": "direct", "valence_top_at": "Γ", "conduction_bottom_at": "Γ", "least_direct_gap_eV": 5.01, "band_gap_with_spin_orbit_eV": 5.01}, "structure": {"cell": {"a": 7.173, "b": 7.07, "c": 11.601, "beta": 126.99}, "sites": [["Li", "4e", 0.1507, 0.0384, 0.3772], ["Al", "4e", 0.3631, 0.7373, 0.3569], ["N", "4e", 0.2063, 0.5404, 0.2252], ["N", "4e", 0.2578, 0.7409, 0.969], ["N", "4e", 0.2618, 0.5381, 0.75], ["N", "4e", 0.3113, 0.2382, 0.017], ["H", "4e", 0.1023, 0.6953, 0.4274], ["H", "4e", 0.1421, 0.5592, 0.6422], ["H", "4e", 0.2088, 0.5474, 0.1385], ["H", "4e", 0.2368, 0.2498, 0.5686], ["H", "4e", 0.2461, 0.115, 0.9605], ["H", "4e", 0.2525, 0.0942, 0.7633], ["H", "4e", 0.3657, 0.7203, 0.5742], ["H", "4e", 0.3913, 0.038, 0.2605]], "relaxed_in": "r²SCAN+rVV10", "starting_structure": "a calculated one from the Open Quantum Materials Database"}, "ground_state": {"method": "r²SCAN+rVV10", "program": "dft", "energy_above_hull_meV_per_atom": 0, "band_gap_eV": 3.93, "magnetic_order": "none"}, "notes_on_the_results": {"notes": ["Spin–orbit coupling doesn't change the gap in r²SCAN on this structure, and so is taken not to change HSE06's.", "The remaining notes are on the crystal's structure and ground state.", "Learned potentials relaxed some other structures of this formula and put them higher, and DFT didn't calculate them, so one may still be lower."]}, "run_times": {"this_property": ["HSE06 single point with band energies (56 atoms, 12 k-points, bands at 6 k-points): 25 s on 16 vCPUs (Intel Xeon).", "r²SCAN single point, 2 runs (56 atoms): 7 s (96 k-points) and 12 s (24 k-points) on 16 vCPUs.", "r²SCAN single point with band energies, 2 runs (56 atoms, 24 k-points): 5 s (bands at 5 k-points) and 9 s (bands at 69 k-points) on 16 vCPUs (AMD EPYC).", "r²SCAN+SOC single point with band energies (56 atoms, 24 k-points, with a search for the band edges over many further k-points): 19 s on 16 vCPUs (Intel Xeon).", "Together these used 21 vCPU-minutes.", "Of these, the runs added for a study of the band edges with spin–orbit coupling (methods run: r²SCAN, r²SCAN+SOC) used 14 vCPU-minutes.", "A calculation may also rest on runs that weren't added for it."]}}